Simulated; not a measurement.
{"property": "binding energies and charge levels of a defect pair", "host": "zinc-blende GaAs", "formula": "GaAs", "space_group": "F-43m", "defect": "Mg on a site of Ga next to an interstitial Li", "symbol": "Mg_Ga–Li_i", "method": "The defects' values and the gaps are calculated by DFT, and not measured. The main ones are the hybrid HSE06's, with r²SCAN's beside them where those were obtained. The program is the DFT code, a plane-wave PAW code, at 420 eV, with one mean-value k-point in each supercell. In every functional the cell is held at r²SCAN's lattice, and the host's sites and the distances between them are r²SCAN's. At each charge r²SCAN relaxed many starts in the small cell (sites, bonds made or broken, spins and random moves), and the best of those in the main cell. HSE06 then relaxed the best few at the charges that might be stable, with further starts where a carrier might settle on one atom. In the main cell the lowest states' energies add r²SCAN's change from that k-point to a 2×2×2 mesh. Charged cells have Kumagai and Oba's correction (Phys. Rev. B 89, 195205), by our own code, with the static permittivity. Band edges are the perfect crystal's in the same functional, a hybrid's from a coarse mesh plus r²SCAN's change to a fine one, and they aren't shifted to the measured gap. As a check of the size, r²SCAN's lowest structures were relaxed again in the large cell. There is no spin–orbit coupling, dispersion term or vibrational energy. Each run's spin is collinear and fixed. Open shells with no net spin were tried only on dangling bonds in a covalent crystal, or where some moments had turned over by themselves. Holes on separate anions were mostly tried only with parallel spins, so their net spin is undecided.", "known_error": "Against 60 measured levels of pairs, most of them in Si and none a deep one in an oxide, this method's HSE06 missed by 0.09 eV on average and by at most 0.42, so close levels or spins may be in the wrong order, and 14 of the 60 came out metastable or at or beyond a band's edge. Against 18 measured binding energies HSE06 missed by 0.21 eV on average and by at most 0.74, nearly always binding too strongly. Other functionals' values weren't checked against measurements. Levels in wide-gap oxides and nitrides are probably less sure, since they move with the share of exact exchange. The large cell moved about 95% of r²SCAN's levels and bindings by 0.09 eV or less, though it tends to move a layered host's further. Searching 61 defects again, with three times the random moves, found a lower state in HSE06 for 5 of them, by 0.2 to 0.5 eV, and at 7 of 183 stable charges.", "definitions": "The two parts are nearest neighbours of their kinds of site, and an interstitial lies beside its partner or on an atom beside it. A binding energy is the separate parts' energy less the pair's, so it's positive where they attract. At a fixed charge the parts share it in the cheapest way that their counted states allow, which may leave a hole (h⁺) or an electron (e⁻) to the crystal. At a given Fermi level each has its own stable charge, and electrons come and go at that level. A neutral defect is the lowest of its neutral state and its charged ones with their carriers given to the crystal, at the band's edge or self-trapped. Each charge has the lowest sites, shape and spin that were found for it, so a level may join states on unlike sites. Levels are thermodynamic. Stable charges, structures and unlabelled values are HSE06's. A level at or just beyond an edge is of a localised state, and may lie inside the real gap, above all where HSE06's is too narrow. Another functional's values are for the same charges, from its own valence band, and may lie outside its own gap. They're left out where no such state was obtained in it, or its lowest isn't counted. A state isn't counted if a carrier has over 30% of its weight spread on the far half of the atoms, so shallow, hydrogen-like levels are missing, and such a donor or acceptor shows as charged across the gap. Nor is one in which the host breaks down at an extreme charge, by joining its anions with more holes than the parts bring or by further atoms leaving their sites, though most that have a milder charge's shape do count, as do most pairs with v_O at +2. Such states weren't searched in full. A state's energy is its cell's less the perfect cell's, with its electrons exchanged at the valence band's top and no reservoir for its atoms. Its nearest atoms are in Å from its middle. An atom's moment is the spin in its share of the cell, which can be a neighbour's dangling bond's. A small v is a vacancy.", "notes_with_values_in_HSE06_unless_they_name_another_method": [], "band_gap_eV": {"HSE06": 1.35, "r2SCAN": 0.96}, "binding_energies": {"at_fixed_charge": [{"reaction": "Mg_Ga(-1) + Li_i(+1) → Mg_Ga–Li_i(0)", "binding_eV": {"HSE06": 0.36, "r2SCAN": 0.35, "r2SCAN_in_the_large_cell": 0.34}}], "by_fermi_level_in_HSE06": [{"fermi_level": "the valence band's top", "reaction": "Mg_Ga(-1) + Li_i(+1) → Mg_Ga–Li_i(0)", "binding_eV": {"HSE06": 0.36}}, {"fermi_level": "mid-gap", "reaction": "Mg_Ga(-1) + Li_i(+1) → Mg_Ga–Li_i(0)", "binding_eV": {"HSE06": 0.36}}, {"fermi_level": "the conduction band's bottom", "reaction": "Mg_Ga(-1) + Li_i(+1) → Mg_Ga–Li_i(0)", "binding_eV": {"HSE06": 0.36}}], "between_neutral_defects_in_HSE06": {"binding_eV": {"HSE06": 1.71}, "with_their_carriers_in_the_crystal": ["Mg_Ga(-1)", "Li_i(+1)"]}}, "stable_charges_in_HSE06": [0], "charge_transition_levels": [], "parts_alone": {"Mg_Ga": {"stable_charges_in_HSE06": [-1], "charge_transition_levels": []}, "Li_i": {"stable_charges_in_HSE06": [1], "charge_transition_levels": []}}, "states": [{"method": "HSE06, with r²SCAN's change to the finer mesh in its energy", "charge": 0, "stable_for_fermi_levels_eV": [0.0, 1.35], "net_spin_μB": 0, "structure": "One Mg lies on a 4-fold site of Ga, with 4 As at 2.51 to 2.60 Å and 1 Li at 2.89 Å. One Li lies between the sites, with 4 As at 2.48 to 2.51 Å, 1 Mg at 2.89 Å and 5 Ga at 2.89 to 2.91 Å. Those two atoms are 2.89 Å apart.", "energy_eV": {"HSE06": 1654.051}, "of_which_Kumagai_Oba_correction_eV": 0, "nearest_atoms": ["Mg 1.44 0.00 0.00", "Li -1.44 0.00 0.00", "As -0.10 1.47 -1.47", "As -0.10 -1.48 1.48", "As -2.92 -1.44 -1.44", "As -2.92 1.44 1.44", "As 2.84 1.48 1.48", "As 2.84 -1.48 -1.48", "Ga -1.49 0.03 -2.89", "Ga -1.49 2.89 -0.03", "Ga -1.49 -2.89 0.03", "Ga -1.49 -0.03 2.89", "Ga -4.36 0.00 0.00"], "next_state_found": {"method": "HSE06, with r²SCAN's change to the finer mesh in its energy", "higher_by_eV": {"HSE06": 0.07}, "net_spin_μB": 0, "structure": "One Mg lies on a 4-fold site of Ga, with 4 As at 2.46 to 2.59 Å and 1 Li at 2.62 Å. One Li lies between the sites, with 1 Mg at 2.62 Å, 3 Ga at 2.63 Å and 6 As at 2.78 to 2.87 Å. Those two atoms are 2.62 Å apart."}}], "search": {"charges_tried": [-2, -1, 0, 1, 2], "r2SCAN_relaxations_in_the_small_cell": 222, "r2SCAN_relaxations_in_the_main_cell": 14, "HSE06_relaxations": 2}, "host_crystal": {"lattice": "relaxed in r²SCAN", "primitive_cell_Å": ["2.8335 -2.8335 0.0000", "-2.8335 0.0000 -2.8333", "2.8335 2.8335 0.0000"], "atoms_Å": ["Ga 0.0000 0.0000 0.0000", "As 1.4167 -1.4167 -1.4167"], "static_permittivity_in_r2SCAN_xx_yy_zz": [13.6, 13.6, 13.6], "supercells": {"small": {"atoms": 64, "nearest_image_Å": 11.3}, "main": {"atoms": 216, "nearest_image_Å": 17.0, "matrix": [[3, 6, 3], [3, 0, 3], [3, 0, -3]], "k_point": [0.23, -0.23, -0.25]}, "large": {"atoms": 440, "nearest_image_Å": 23.7}}}, "run_times": ["search of many r²SCAN relaxations, four at a time, in the small cell, 9 runs (64 to 65 atoms): 618 to 2,097 s each on 16 vCPUs (AMD EPYC, Intel Xeon).", "r²SCAN relaxation, in the main cell: 72 s on 32 vCPUs (AMD EPYC).", "r²SCAN relaxation, in the main cell, 14 runs: 7 to 16 s each on one H100.", "HSE06 band edges, in the primitive cell (2 atoms): 15 s on 32 vCPUs (AMD EPYC).", "r²SCAN band edges, in the primitive cell, 2 runs (2 atoms): 6 to 25 s each on 32 vCPUs (AMD EPYC).", "HSE06 relaxation, in the main cell, 3 runs: 16 to 21 s each on one H100.", "r²SCAN single point, in the main cell on 2×2×2 k-points: 273 s on 32 vCPUs (AMD EPYC).", "r²SCAN single point, in the main cell on 2×2×2 k-points, 8 runs: 11 to 21 s each on one H100.", "r²SCAN single point, in the main cell, 2 runs: 5 s each on one H100.", "r²SCAN relaxation, in the large cell, 2 runs: 14 to 18 s each on one H100."]}